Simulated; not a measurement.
{"formula": "RbGdMgTe3", "space_group": "Cmcm", "property": "magnetic ordering temperature, exchange couplings and magnons", "method": {"name": "r²SCAN+rVV10 fit to collinear orders' energies, with a classical Monte Carlo", "program": "The DFT code and UppASD 6.0.2", "known_error": "Our tests had too few crystals with such spins to give its error."}, "notes": ["These values belong to the calculated collinear order, which may well not be the real one, and another order would have others.", "The couplings are from the energies of collinear orders, with the relaxed crystal held. 17 runs were made, in cells of up to 36 atoms. The k-meshes have 36 to 96 points.", "The Curie–Weiss temperature is much rougher than an ordering temperature, and can have the wrong sign where couplings compete.", "A coupling's neighbours are the number of such pairs that an atom of its first site has, on average.", "With the same couplings, quantum spins S would have mean-field and Curie–Weiss temperatures (S + 1)/S times as large as these classical ones.", "The model leaves out the spins' dipolar energy, which matters where they order at a few kelvin.", "The values leave out spin–orbit coupling.", "The remaining notes are on the crystal's structure and ground state.", "The gap in r²SCAN+rVV10 is typically 20 to 30% too narrow, by our tests.", "With spin–orbit coupling a gap in r²SCAN+rVV10 is usually too narrow, so it needn't be nearer the real one than the gap without.", "r²SCAN+rVV10 can choose the wrong magnetic order, or give one to a crystal that really has none."], "caution": "Some of these results are doubtful; see the notes after them.", "structure": {"cell": {"a": 4.521, "b": 15.958, "c": 11.864}, "sites": [["Rb", "4c", 0, 0.2528, 0.25], ["Gd", "4a", 0, 0, 0], ["Mg", "4c", 0, 0.5374, 0.25], ["Te", "4c", 0, 0.9329, 0.25], ["Te", "8f", 0, 0.3706, 0.5542]], "relaxed_in": "r²SCAN+rVV10", "starting_structure": "a calculated one, made by putting other elements into a structure from the Materials Project or the Crystallography Open Database and relaxing it with the learned potential PET-OMat"}, "values": {"neel_temperature_K": 1.9, "mean_field_temperature_K": 6.6, "curie_weiss_temperature_K": -8.0, "model_keeps_the_order": null, "magnon_bandwidth_meV": null, "mean_spins_with_what_they_induce_μB": {"Gd": 7.0}, "chief_couplings": [{"pair": "Gd–Gd", "distance_Å": 4.52, "neighbours": 2, "spins": "opposed", "J_meV": -0.37}, {"pair": "Gd–Gd", "distance_Å": 5.93, "neighbours": 2, "spins": "opposed", "J_meV": -0.56}, {"pair": "Gd–Gd", "distance_Å": 7.46, "neighbours": 4, "spins": "parallel", "J_meV": 0.01}, {"pair": "Gd–Gd", "distance_Å": 8.29, "neighbours": 4, "spins": "half opposed", "J_meV": -0.01}, {"pair": "Gd–Gd", "distance_Å": 9.04, "neighbours": 2, "spins": "parallel", "J_meV": -0.1}]}, "ground_state": {"method": "r²SCAN+rVV10", "program": "dft", "energy_above_hull_meV_per_atom": 9, "magnetic_order": "antiferromagnetic"}, "notes_on_the_results": {"notes": ["They are fitted to E = −Σ J e·e over pairs of unit vectors, so a positive J favours parallel spins. There are 5 couplings, out to 9.0 Å, which take in those of longer bonds. The fit misses the energies by 0.00 meV per spin, where those energies span 1.9 meV per spin.", "All of one atom's couplings add up to: Gd +1.69 meV. In such a sum each counts as positive where it favours this order. In the model, parallel spins lie 1.9 meV per spin above this order, with the structure held.", "Cooled in UppASD, the model ends in a spiral or canted state, 0.01 meV per spin below this order. That gain is 0.6% of the cooled state's energy. In that state the Gd–Gd pairs at 4.52 Å that are opposed in this order have a mean cosine of −0.90, and the Gd–Gd pairs at 9.04 Å that are parallel in this order have a mean cosine of +0.62. The gain is under twice what the fit misses its own energies by, so it doesn't show which state is really lower.", "In a classical Monte Carlo (UppASD) the cooled state orders at 1.9 K, against 6.6 K in mean field. That state isn't the collinear order that was calculated, but is nearly level with it and has no net moment either, so its temperatures are taken for the crystal's. In one direction its order has next to no stiffness, since its layers or chains are hardly coupled or since couplings cancel, and a lone layer or chain of such spins never quite orders. So the Monte Carlo's figure is only an estimate: the temperature at which the order spreads across the finite sample that was simulated, or across one of its layers. Whether and where the real crystal orders would depend on its anisotropy and on quantum fluctuations, which are left out.", "The remaining notes are on the crystal's structure and ground state.", "The ground state's band edges weren't searched for again with spin–orbit coupling, so its gap with that may be too wide."]}, "run_times": {"this_property": ["r²SCAN+rVV10 single point, 12 runs (spin-polarised): from 45 s (12 atoms, 96 k-points) to 8.2 min (24 atoms, 48 k-points) on 4 vCPUs (Intel Xeon), summing to 31 min.", "r²SCAN+rVV10 single point, 5 runs (36 atoms, 36 k-points, spin-polarised): 63 s to 6.9 min each on 16 vCPUs (Intel Xeon), summing to 14 min.", "UppASD, classical Heisenberg Monte Carlo temperature scan with the model's ground state (4 spins and 28 couplings per cell, supercells of some thousands of spins): 46 s on 16 vCPUs (AMD EPYC).", "Together these used 6.1 vCPU-hours."]}}